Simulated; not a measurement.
{"formula": "LiCoO2", "space_group": "R-3m", "property": "the optical frequencies, with the atoms that move in each", "method": {"name": "lattice dynamics at Γ, starting from the crystal as relaxed in PBEsol", "program": "our DFT code", "run_in": "PBEsol", "as_run": ["Our DFT code calculated the vibrations at Γ by perturbation theory in PBEsol, for the relaxed crystal."], "in_general": "The harmonic frequencies at the zone centre of the primitive cell are calculated in the ground state's own method and magnetic order, for a metal or an insulator. They leave out the longitudinal shift, anharmonicity and the rest of the zone, so they can't show that a crystal is stable. Against 15 or more crystals' measurements, r²SCAN's and HSE06's highest frequency was typically 2 or 3% off, more if soft. Our DFT code gives the force constants, or VASP the forces on displaced atoms, from which our own scripts take them. The scripts impose the crystal's symmetry and the acoustic sum rule, and find the modes."}, "notes": ["Our DFT code calculated the vibrations at Γ by perturbation theory in PBEsol, for the relaxed crystal."], "values": {"lowest_optical_vibration_at_Γ_in_cm⁻¹": 240, "highest_vibration_at_Γ_without_the_longitudinal_shift_in_cm⁻¹": 585}, "structure": {"cell": {"a": 2.816, "c": 13.799}, "sites": [["Li", "3a", 0, 0, 0], ["Co", "3b", 0, 0, 0.5], ["O", "6c", 0, 0, 0.239]], "relaxed_in": "PBEsol", "starting_structure": "a measured one from the Crystallography Open Database"}, "notes_on_the_results": {"notes": ["Optical vibrations at Γ in cm⁻¹, each with the element that has the largest share of its kinetic energy: 240 (×2, 93% Li), 385 (85% Li), 468 (×2, 100% O), 530 (53% O), 539 (×2, 66% O), 585 (100% O). In a polar crystal these are the transverse frequencies.", "Each element's frequency in cm⁻¹, if one of its atoms moved in every primitive cell, all in step, with the other atoms held, as a root mean square over sites and directions: Li 292, Co 324 and O 471. That leaves out the forces between an atom and its own copies, the nearest 2.8 Å away, so an atom that moved alone could be far faster. The root mean square of all the frequencies at Γ, with the three acoustic ones as zero, is 398 cm⁻¹."]}, "run_times": {"this_calculation": ["Our DFT code, PBEsol DFPT Γ-point phonons with their ground state (4 atoms, 864 k-points): 37 s on 4 vCPUs (Intel Xeon)."]}}